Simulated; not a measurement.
{"formula": "Sc5Cu4Au", "space_group": "P4/mmm", "property": "Mössbauer parameters", "of": {"nucleus": "197Au"}, "method": {"name": "r²SCAN", "program": "dft", "known_error": "Those of linear gold(I) were 11 to 38% too small, and those of square-planar gold(III) up to 1.9 mm/s off, most of all where the measured one is near zero."}, "notes": ["Spin–orbit coupling is left out, which can move the gradients at and beside Au. In our tests it moved some heavy elements' by next to nothing, and Bi's in Bi₂Se₃ by over half.", "The line was fitted to shifts from −1.47 to +2.45 mm/s, so one outside that range may be further off."], "structure": {"cell": {"a": 3.268, "c": 16.334}, "sites": [["Sc", "1a", 0, 0, 0], ["Sc", "2g", 0, 0, 0.1963], ["Sc", "2g", 0, 0, 0.392], ["Cu", "2h", 0.5, 0.5, 0.0976], ["Cu", "2h", 0.5, 0.5, 0.2939], ["Au", "1d", 0.5, 0.5, 0.5]], "relaxed_in": "r²SCAN", "starting_structure": "a calculated one from the Alexandria database"}, "values": {"sites": {"Au": {"isomer_shift_mm_per_s": null, "quadrupole_splitting_mm_per_s": -1.22, "Vzz_1e21_V_per_m2": -11.5, "asymmetry": 0, "Vzz_axis": "along c"}}}, "ground_state": {"method": "r²SCAN", "program": "dft", "energy_above_hull_meV_per_atom": 10, "magnetic_order": "none"}, "notes_on_the_results": {"notes": ["The parameters are for atoms at rest. Velocities are for the γ ray of 77.3 keV. The splitting has the sign of eQVzz, for the ground level's tabulated quadrupole moment Q of +547 mb (Stone, IAEA, INDC(NDS)-0833, 2021).", "At Au the isomer shift comes out as +5.95 mm/s.", "By Löwdin's projections in the DFT code, Au's d orbitals hold 9.59 electrons, and dxy + dx²−y² − (dxz + dyz)/2 − dz² is +0.02, with z along the axis of Vzz. These counts move charge from anions to cations, so they compare only between sites with like neighbours, and to about 0.03 electron. A positive imbalance makes Vzz more positive, but uneven p orbitals, which aren't counted, often outweigh it.", "The isomer shift is against a source in Pt, from the density at the nucleus by a straight line that is fitted to the measured shifts of 12 sites. It misses those by nearly a fifth of their range, so the shift isn't given as a value."]}, "run_times": {"this_property": ["r²SCAN single point with electric field gradients (10 atoms, 2,352 k-points): 3.1 min on 4 vCPUs (Intel Xeon).", "r²SCAN single point with electric field gradients on a coarser k-mesh as a check (10 atoms, 1,176 k-points): 74 s on 4 vCPUs (Intel Xeon).", "r²SCAN single point (10 atoms, 484 k-points): 33 s on 4 vCPUs (AMD EPYC).", "Together these used 20 vCPU-minutes."]}}